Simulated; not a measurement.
{"formula": "Sc3GaCN", "space_group": "P-3m1", "property": "electric field gradients and quadrupole couplings", "method": {"name": "r²SCAN", "program": "dft", "known_error": "In our tests on 74 crystals, none a known magnet or with a U, 83 quadrupole couplings lay typically 10% from the measured ones, but small ones can be far off, and in four salts with nearly degenerate d orbitals Fe's Mössbauer splittings were mostly 1.6 to 3 times too large."}, "notes": ["The gradients are for atoms at rest. Vzz is the tensor's principal value of largest size. A coupling is the size of eQVzz/h, for the isotope's tabulated quadrupole moment Q (Stone, IAEA, INDC(NDS)-0833, 2021). A site's number counts its element's sites in the structure's order.", "The gradients are those of the magnetic state, whose order, uneven filling of the orbitals or slight distortion can give a site a gradient or an asymmetry that the structure's symmetry forbids. Where it makes a site's atoms differ, the largest is given. An NQR line leaves out the hyperfine field of that order, which would split it."], "caution": "The crystal's structure or ground state is in some doubt; see the notes after the results.", "structure": {"cell": {"a": 3.244, "c": 19.821}, "sites": [["Sc", "1a", 0, 0, 0], ["Sc", "1b", 0, 0, 0.5], ["Sc", "2d", "1/3", "2/3", 0.1265], ["Sc", "2d", "1/3", "2/3", 0.3684], ["Ga", "2c", 0, 0, 0.2434], ["C", "2d", "1/3", "2/3", 0.5727], ["N", "2d", "1/3", "2/3", 0.9334]], "relaxed_in": "r²SCAN", "starting_structure": "a calculated one from the Open Quantum Materials Database"}, "values": {"sites": {"Sc1": {"Vzz_1e21_V_per_m2": 0.05, "asymmetry": 0.0, "isotope": "45Sc", "quadrupole_coupling_size_MHz": 0.271, "highest_NQR_line_MHz": 0.058}, "Sc2": {"Vzz_1e21_V_per_m2": -1.68, "asymmetry": 0.0, "isotope": "45Sc", "quadrupole_coupling_size_MHz": 8.94, "highest_NQR_line_MHz": 1.92}, "Sc3": {"Vzz_1e21_V_per_m2": 1.05, "asymmetry": 0.0, "isotope": "45Sc", "quadrupole_coupling_size_MHz": 5.59, "highest_NQR_line_MHz": 1.2}, "Sc4": {"Vzz_1e21_V_per_m2": 1.75, "asymmetry": 0.0, "isotope": "45Sc", "quadrupole_coupling_size_MHz": 9.33, "highest_NQR_line_MHz": 2.0}, "Ga": {"Vzz_1e21_V_per_m2": -19.2, "asymmetry": 0.0, "Vzz_axis": "along c", "isotope": "69Ga", "quadrupole_coupling_size_MHz": 79.3, "highest_NQR_line_MHz": 39.7}, "C": {"Vzz_1e21_V_per_m2": -0.38, "asymmetry": 0.0}, "N": {"Vzz_1e21_V_per_m2": 0.1, "asymmetry": 0.0, "isotope": "14N", "quadrupole_coupling_size_MHz": 0.052, "highest_NQR_line_MHz": 0.039}}}, "ground_state": {"method": "r²SCAN", "program": "dft", "energy_above_hull_meV_per_atom": 115, "magnetic_order": "ferromagnetic", "kind_of_order_is_decided_in_this_method": false}, "notes_on_the_results": {"notes": ["By Löwdin's projections, Ga's p orbital along the axis of Vzz holds 1.14 electrons, and the two across it 0.60 each on average. These counts move charge from anions to cations, so they compare only between sites with like neighbours, and to about 0.03 electron. In our tests such counts followed large changes of a gradient, but not always those of about 10%.", "At Sc1, Sc2, Sc3, Sc4, C and N, a coarser mesh of k-points may change the gradient by up to a quarter, or by 0.04 × 10²¹ V/m² where it is small.", "The remaining notes are on the crystal's structure and ground state.", "The magnetic order is undecided, since the lowest states are too close to rank with confidence. DFT often gives a metal weak moments that the real one lacks, so this one's may not be real."]}, "run_times": {"this_property": ["r²SCAN single point with electric field gradients, 2 runs (12 atoms, spin-polarised): 33 s (450 k-points) and 72 s (1,600 k-points) on 16 vCPUs (Intel Xeon).", "r²SCAN single point (12 atoms, 450 k-points, spin-polarised): 21 s on 16 vCPUs (Intel Xeon).", "Together these used 34 vCPU-minutes."]}}